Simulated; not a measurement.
{"step": "AlH3F* + RuOF3* → RuHOF3* + AlH2F*", "face": "Ru(0001)", "about": "Part of a network of reactions for the thermal atomic layer deposition of Ru on itself. The slab was cut from the crystal at rev-vdW-DF2's lattice (a = 2.711, c = 4.276 Å), and is 6.4 Å thick, with its lowest 50% of atoms held. In rev-vdW-DF2's tests of this slab with Cl, CO and an adatom, a finer k-mesh than the energies' moved an energy of adsorption by up to 0.01 eV (0.5%), a wider cell (where the site was the same) by 0.01 eV (0.6%), and more held layers by 0.07 eV (3.3%), where the percentages are of those energies' mean size.", "method": "Plane-wave PAW DFT in our DFT code. rev-vdW-DF2 made the structures and vibrations, from starts that learned potentials proposed, and r²SCAN+rVV10, optB88-vdW and RPBE are single points on those structures. optB88-vdW is close kin to rev-vdW-DF2, so their agreement shows little, and RPBE has no dispersion, so it binds large fragments too weakly. A star marks what is adsorbed. Each fragment is alone in its cell on a clean face, where a film that grows is crowded and rough. Energies are electronic, with no zero-point energy unless they say so. The slab is Ru64, with its lowest 32 atoms held, in a cell of 1.02 nm² by 22.5 Å, with a dipole correction. Its k-mesh is 2×2 shifted for structures and 3×3 shifted for energies, which are extrapolated from a Gaussian smearing of 0.2 eV. Each energy had a search for lower electronic states. rev-vdW-DF2's also tested for a magnet, and the other methods have spin only where it found one. Wavenumbers are with the slab held still, so by the reduced mass the stretch of a bond to one of its atoms is too low, by up to about half where that atom is much the lighter. Reactants and products are each at their lowest found, and apart, from runs that aren't among those timed here. Atoms count as bonded within 1.22 times the sum of their covalent radii plus 0.1 Å, and hollows of different stacking aren't told apart.", "search": "The learned potential PET-MAD began 36 scans and 80 guesses with the bonds half made, and refined the lowest, which it also tried at 24 other places. Another learned potential climbed from 32 copies of the lowest tops. DFT tried 3 of the lowest paths, and a lower one may exist. Moves between sites and conformers are taken to be faster than the step. One calculator jumped between all these structures, which is the likely cause of any warning on its trajectory's energy.", "known_errors": ["Against 15 barriers of small molecules on Ru, Rh, Ir and NiAl, derived from measurements (three are those of functionals that match molecular beams, one of them RPBE), the mean absolute error was 0.41 eV (46% of the mean size) in rev-vdW-DF2, 0.50 (55%) in r²SCAN+rVV10, 0.35 (39%) in optB88-vdW and 0.16 (18%) in RPBE. On average rev-vdW-DF2 put the 7 from the gas 0.56 eV (77%) too low, the 5 splittings on the surface 0.29 eV (31%) too low and the 3 recombinations 0.28 eV (22%) too high. In rev-vdW-DF2, 29 differences between them of over 0.2 eV (0.87 on average) were 58% off, and 86% had the right sign. So rev-vdW-DF2 missed our pass mark (0.2 eV and 25%, with differences under 50% off and 85% right in sign). RPBE met it. Trends between faces are barely tested. No measured case had a halogen, a precursor or a large ligand, or was on Mo or a silicide.", "In all 26 whole reactions that were checked against tabulated enthalpies (of metal halides, carbonyls and RuO₄), all four methods put the way from the gaseous precursor to the film too far uphill, by a mean 1.6 to 1.9 eV a molecule (47% to 57% of the mean size). Their spread doesn't show this error, and how it's shared among the steps is unknown.", "A random 162 steps were searched again on PET-MAD alone, about three times as hard and from another seed. In rev-vdW-DF2 its top was over 0.1 eV lower (about 14% of a typical barrier) in 24, and that much higher in 11. Only 10 of the lower ones were converged saddles that lead to the products, and those were at most 0.5 eV lower.", "As a test of the program alone, VASP made r²SCAN+rVV10 single points on the same structures for 1099 steps of smaller fragments without spin. Its barriers differed from our DFT code's by a mean 0.004 eV (0.6% of their mean size), and by at most 0.03."], "outcome": "On the lowest proposed path DFT couldn't converge this step's saddle, so the barrier is only an estimate, which may be too high or too low. The top is no stationary point: DFT relaxed it with its reacting coordinates held where PET-MAD's path was highest, and with springs on any other bond within the adsorbate that was about to part. Its distances from the slab were held too, as a first relaxation slid away from that point or was otherwise unsound. ", "reaction_energy_eV": {"rev-vdW-DF2": 0.44, "r²SCAN+rVV10": 0.58, "optB88-vdW": 0.47, "RPBE": 0.55, "range": "0.14 eV, 27% of their mean size (0.14 eV without RPBE)", "signs": "agree"}, "in_rev-vdW-DF2": {"apart": {"AlH3F*": "Al to 3 Ru; H to 1 Ru (×3)", "RuOF3*": "Ru to 2 Ru; F to 1 Ru (×2); O to 1 Ru", "AlH2F*": "Al to 3 Ru; H to 1 Ru (×2)", "RuHOF3*": "Ru to 3 Ru; F to 1 Ru (×2); H to 1 Ru; O to 2 Ru"}, "at_the_top": {"bonds_to_the_slab_Å": {"Al1–Ru(s)": [2.7, 2.72], "H3–Ru(s)": [1.7], "H4–Ru(s)": [1.77, 1.81, 1.91], "H5–Ru(s)": [1.71], "Ru6–Ru(s)": [2.43, 2.49, 2.88, 3.03], "F7–Ru(s)": [2.12], "F9–Ru(s)": [2.14], "O10–Ru(s)": [1.91]}, "own_bonds_Å": {"Al1–F2": 1.66, "Al1–H3": 1.98, "Al1–H4": 1.89, "Al1–H5": 1.85, "Al1–Ru6": 2.88, "Ru6–F7": 2.07, "Al1–F8": 1.73, "Ru6–F8": 2.27, "Ru6–F9": 2.16, "Ru6–O10": 1.87}, "bader_charge_e": -1.44, "bader_charges_e": {"Al1": 2.41, "F2": -0.86, "Ru6": 0.98, "F7": -0.6, "F8": -0.81, "F9": -0.65, "O10": -0.75}, "work_function_eV": {"clean": 5.3, "with_it": 6.02}, "d_band_centre_of_the_bonded_atoms_when_clean_eV": -1.46, "largest_move_of_a_slab_atom_Å": 0.23, "wavenumbers_cm-1": "311i 34 64 70 88 101 131 162 178 193 207 214 238 258 263 320 371 396 463 467 549 626 644 769 805 894 1091 1423 1593 1651"}}, "run_times": ["a search for a fragment's poses with the learned potential PET-MAD (69 atoms): 134 s on 16 vCPUs (AMD EPYC).", "a search for a step's saddles with the learned potential PET-MAD (74 atoms): 2,006 s on 16 vCPUs (Intel Xeon).", "rev-vdW-DF2 search for a saddle and its ends in our DFT code, with the learned potential PET-MAD choosing the steps, 2 runs (74 atoms): 1,615 to 2,026 s each on 16 vCPUs (AMD EPYC).", "rev-vdW-DF2 relaxation of a slab in our DFT code (64 atoms): 29 s on 16 vCPUs (AMD EPYC).", "rev-vdW-DF2 single point on a slab in our DFT code, with a search for lower electronic states, 3 runs (64 to 74 atoms): 16 to 310 s each on 16 vCPUs (AMD EPYC).", "r²SCAN+rVV10 single point on a slab in our DFT code, with a search for lower electronic states, 2 runs (64 to 74 atoms): 130 to 139 s each on 16 vCPUs (AMD EPYC).", "optB88-vdW single point on a slab in our DFT code, with a search for lower electronic states, 2 runs (64 to 74 atoms): 32 to 59 s each on 16 vCPUs (AMD EPYC).", "RPBE single point on a slab in our DFT code, with a search for lower electronic states, 2 runs (64 to 74 atoms): 24 to 52 s each on 16 vCPUs (AMD EPYC, Intel Xeon).", "searches for saddles and their ends with a learned potential, and not DFT (74 atoms): 21 s on one shared H100.", "rev-vdW-DF2 relaxation of a held top in our DFT code, with the learned potential PET-MAD choosing the steps (74 atoms): 138 s on 16 vCPUs (AMD EPYC).", "rev-vdW-DF2 force constants of an adsorbate by finite differences in our DFT code, 2 runs (74 atoms): 388 to 519 s each on 16 vCPUs (AMD EPYC, Intel Xeon)."]}